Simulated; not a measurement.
{"material": "amorphous Mg₀.₈Y₀.₂O₁.₁ on 4H-SiC", "family": "amorphous insulators on GaN and silicon carbide", "design": {"channel": "4H-SiC", "host": "Mg", "guest": "Y", "share": 0.2, "nitrogen": 0}, "what": "one cell of amorphous Mg₀.₈Y₀.₂O₁.₁", "formula": "Mg48Y12O66", "method": "Quenched from the melt with the learned potential PET-MAD, which also gave the vibrations, and relaxed with its cell in r²SCAN (our DFT code). The gap with vibrations is from one snapshot, so its difference from the gap at rest is noisy. A gap is at Γ. It passes over one filled level for every 20 anions, and up to as many empty ones that are spread over fewer than ten atoms. The optical permittivity is from r²SCAN in VASP.", "check_against_measurements": {"summary": "Barriers for holes were compared with 18 photoemission values from three groups, mostly of simple oxides on GaN. A change of insulator within one group's values was 0.63 eV off, against 1.03 eV for predicting no change, but among the metal oxides alone it was hardly better than predicting no change. Barriers for electrons failed the same check (1.6 eV off, no better than no change), and oxynitrides, the interface's own dipole and the other properties are unchecked.", "properties": {"barrier for holes": {"bar": "missed, with an error in a change of 0.63 eV, where 0.5 was allowed and predicting no change gives 1.03", "least_change_taken_as_resolved": "0.65 eV"}}, "failed": {"barrier for electrons": "an error in a change of 1.63 eV, against a bar of 0.50 and 1.60 for predicting no change"}}, "known_limit": "Against 12 measured cases on GaN and SiC, ten of this method's conduction edges were within about 0.8 eV, as often high as low. MgO's was about 3 eV too low, and that of an oxide of Al and Ti 1.5 eV too high. So a change in the barrier for electrons between insulators was no better than predicting none.", "caveats": ["By our own rule, a cell is partly crystallised if its cations' strongest Bragg peak is over half a perfect crystal's. Glassy ones have 0.15 to 0.4 of it, and some lie between.", "The hybrid's gaps of these glasses can miss those of real films by about 2 eV either way. Silica's is 9.9 eV against a measured 8.9 (Afanas'ev and Stesmans, 2000), and MgO's barriers on GaN are 2.3 eV for holes and 0.1 for electrons, against a measured 1.2 and 2.8 (Supardan and colleagues, 2019)."], "quench_ps": 14.4, "partly_crystallised": false, "density_g_cm3": 3.575, "optical_permittivity_zz": 3.168, "gap_ev": {"r2scan": 3.858, "hse06": 4.805, "dielectric_dependent_pbe0": 6.151, "dielectric_dependent_pbe0_with_vibrations": 5.862}, "cations": {"Mg": {"anions_around": 4.583, "median_bond_angstrom": 2.016}, "Y": {"anions_around": 6.333, "median_bond_angstrom": 2.291}}, "largest_force_left_ev_angstrom": 0.021, "structure_from_learned_potential": {"lattice_angstrom": [[11.521, 0.0, 0.0], [0.0, 11.521, 0.0], [0.0, 0.0, 11.521]], "sites_fractional": [["Mg", 0.0025, 0.6585, 0.0633], ["Y", 0.2446, 0.4565, 0.9709], ["Mg", 0.7673, 0.3563, 0.9407], ["O", 0.1428, 0.2937, 0.1738], ["O", 0.0625, 0.5071, 0.9998], ["O", 0.5537, 0.9836, 0.5464], ["Mg", 0.9325, 0.4676, 0.5966], ["O", 0.6564, 0.7856, 0.4889], ["O", 0.0184, 0.5892, 0.2205], ["O", 0.3984, 0.6756, 0.4707], ["Mg", 0.4896, 0.5599, 0.3826], ["Mg", 0.534, 0.6403, 0.8803], ["O", 0.7132, 0.3146, 0.7799], ["O", 0.9645, 0.1221, 0.4029], ["Mg", 0.6571, 0.7143, 0.328], ["Mg", 0.4882, 0.8266, 0.5175], ["Mg", 0.0085, 0.6929, 0.3824], ["O", 0.2726, 0.6072, 0.8511], ["Y", 0.5563, 0.1304, 0.4202], ["O", 0.2963, 0.5854, 0.1055], ["Mg", 0.8561, 0.0498, 0.2816], ["Mg", 0.9878, 0.8002, 0.6807], ["O", 0.0481, 0.4283, 0.7286], ["Mg", 0.327, 0.7565, 0.7766], ["O", 0.3436, 0.1011, 0.007], ["O", 0.4845, 0.415, 0.2842], ["O", 0.3609, 0.0444, 0.7486], ["O", 0.3722, 0.2197, 0.4263], ["Mg", 0.7187, 0.9492, 0.5117], ["O", 0.1849, 0.2631, 0.91], ["O", 0.0582, 0.5606, 0.5085], ["Mg", 0.6309, 0.8203, 0.7256], ["O", 0.9935, 0.6682, 0.7947], ["Y", 0.3223, 0.3214, 0.2691], ["O", 0.1881, 0.7261, 0.3533], ["Mg", 0.8233, 0.6778, 0.7938], ["O", 0.8036, 0.518, 0.8866], ["O", 0.5053, 0.2015, 0.8629], ["O", 0.114, 0.7809, 0.0526], ["O", 0.572, 0.5802, 0.0367], ["O", 0.3307, 0.2953, 0.7026], ["Mg", 0.3602, 0.7633, 0.3064], ["Mg", 0.0555, 0.1791, 0.2679], ["O", 0.6578, 0.816, 0.1727], ["Y", 0.4296, 0.958, 0.9154], ["Mg", 0.6585, 0.1236, 0.8853], ["Mg", 0.4603, 0.5123, 0.1436], ["Mg", 0.8578, 0.2677, 0.3953], ["O", 0.8061, 0.8244, 0.6946], ["Mg", 0.7316, 0.311, 0.1945], ["Mg", 0.0897, 0.8875, 0.9262], ["Mg", 0.8362, 0.1392, 0.0558], ["O", 0.8363, 0.7023, 0.3367], ["O", 0.3206, 0.8612, 0.1641], ["Y", 0.1476, 0.5925, 0.7022], ["Y", 0.1897, 0.9806, 0.7039], ["O", 0.0144, 0.9394, 0.7845], ["O", 0.8508, 0.7344, 0.0515], ["Mg", 0.8042, 0.7104, 0.5264], ["O", 0.4744, 0.7531, 0.6917], ["O", 0.6924, 0.2672, 0.3549], ["Mg", 0.2815, 0.7404, 0.0181], ["Mg", 0.9978, 0.9537, 0.4487], ["O", 0.7071, 0.0161, 0.3545], ["O", 0.2367, 0.4711, 0.3475], ["O", 0.3699, 0.9057, 0.4032], ["Mg", 0.2422, 0.5963, 0.466], ["Mg", 0.0868, 0.4167, 0.4169], ["O", 0.8321, 0.0687, 0.6033], ["Mg", 0.3626, 0.0006, 0.2579], ["Mg", 0.9696, 0.4922, 0.8619], ["O", 0.1997, 0.7823, 0.6465], ["O", 0.679, 0.7338, 0.871], ["O", 0.5473, 0.519, 0.7595], ["Y", 0.1323, 0.9178, 0.1792], ["Mg", 0.3376, 0.3574, 0.5368], ["O", 0.805, 0.9873, 0.1309], ["Mg", 0.2299, 0.8408, 0.483], ["O", 0.6879, 0.2397, 0.0431], ["Mg", 0.6092, 0.3956, 0.4144], ["Mg", 0.2283, 0.1283, 0.446], ["O", 0.9632, 0.8019, 0.5144], ["Mg", 0.1852, 0.5925, 0.2319], ["Mg", 0.3311, 0.1904, 0.8415], ["Y", 0.7309, 0.8857, 0.9815], ["O", 0.379, 0.3525, 0.0791], ["Mg", 0.8477, 0.9822, 0.7448], ["O", 0.1527, 0.9913, 0.5152], ["Mg", 0.9901, 0.1754, 0.5655], ["Mg", 0.7558, 0.2219, 0.6391], ["O", 0.7938, 0.4611, 0.1372], ["Mg", 0.5171, 0.066, 0.6831], ["O", 0.8886, 0.2095, 0.2047], ["Mg", 0.6347, 0.9874, 0.1965], ["O", 0.975, 0.9115, 0.2826], ["O", 0.0837, 0.0428, 0.0271], ["O", 0.612, 0.9764, 0.7983], ["O", 0.4969, 0.1001, 0.2339], ["Mg", 0.525, 0.7355, 0.1047], ["Y", 0.4968, 0.1984, 0.0634], ["O", 0.5897, 0.2062, 0.6012], ["Mg", 0.4492, 0.5854, 0.623], ["O", 0.9216, 0.2896, 0.9726], ["O", 0.2495, 0.8753, 0.8712], ["O", 0.8096, 0.5774, 0.6409], ["O", 0.4956, 0.4386, 0.5328], ["Mg", 0.1608, 0.3069, 0.6869], ["O", 0.1464, 0.2777, 0.504], ["O", 0.4425, 0.7704, 0.956], ["O", 0.8782, 0.3091, 0.5608], ["Mg", 0.7135, 0.4857, 0.7421], ["O", 0.0872, 0.1538, 0.7059], ["O", 0.2848, 0.5113, 0.6051], ["Mg", 0.7411, 0.5954, 0.0311], ["Y", 0.5166, 0.3355, 0.7201], ["Y", 0.0178, 0.1581, 0.8795], ["O", 0.4868, 0.6666, 0.2522], ["O", 0.8244, 0.0648, 0.8952], ["Mg", 0.8412, 0.8185, 0.2058], ["Y", 0.9801, 0.396, 0.1382], ["Mg", 0.8266, 0.536, 0.2966], ["Mg", 0.2022, 0.1724, 0.0606], ["O", 0.9386, 0.402, 0.3354], ["O", 0.2078, 0.0866, 0.2677], ["O", 0.6695, 0.5456, 0.3739], ["O", 0.5865, 0.0131, 0.0248]]}, "structure_after_r2scan": {"lattice_angstrom": [[11.476, 0.141, -0.077], [0.141, 11.477, 0.168], [-0.077, 0.168, 11.604]], "sites_fractional": [["Mg", 0.999, 0.6544, 0.062], ["Y", 0.2496, 0.4683, 0.981], ["Mg", 0.7637, 0.3562, 0.951], ["O", 0.148, 0.2962, 0.1713], ["O", 0.0618, 0.5067, 0.9977], ["O", 0.576, 0.9576, 0.5677], ["Mg", 0.9359, 0.473, 0.6035], ["O", 0.639, 0.7512, 0.4693], ["O", 0.0124, 0.5822, 0.2176], ["O", 0.3878, 0.674, 0.4758], ["Mg", 0.4926, 0.5643, 0.3953], ["Mg", 0.5364, 0.6442, 0.8789], ["O", 0.7157, 0.3248, 0.7849], ["O", 0.9507, 0.1154, 0.4145], ["Mg", 0.6515, 0.7118, 0.3046], ["Mg", 0.4898, 0.8159, 0.5174], ["Mg", 0.9986, 0.709, 0.3908], ["O", 0.2656, 0.6151, 0.8544], ["Y", 0.5693, 0.1071, 0.4281], ["O", 0.2952, 0.5974, 0.1159], ["Mg", 0.855, 0.0472, 0.2863], ["Mg", 0.9616, 0.8367, 0.6626], ["O", 0.0467, 0.4398, 0.7314], ["Mg", 0.3337, 0.7603, 0.7836], ["O", 0.3291, 0.112, 0.0122], ["O", 0.4766, 0.4218, 0.2996], ["O", 0.3715, 0.0402, 0.7597], ["O", 0.3839, 0.2165, 0.4338], ["Mg", 0.7419, 0.8842, 0.5007], ["O", 0.2058, 0.2983, 0.8977], ["O", 0.0472, 0.5668, 0.5047], ["Mg", 0.6219, 0.8312, 0.7231], ["O", 0.9955, 0.7127, 0.786], ["Y", 0.3174, 0.3238, 0.2775], ["O", 0.1837, 0.73, 0.3577], ["Mg", 0.8287, 0.6822, 0.7839], ["O", 0.813, 0.5199, 0.8868], ["O", 0.5059, 0.2095, 0.8737], ["O", 0.1044, 0.7815, 0.0449], ["O", 0.5711, 0.5833, 0.0394], ["O", 0.3438, 0.2878, 0.6941], ["Mg", 0.3554, 0.763, 0.3022], ["Mg", 0.0645, 0.1925, 0.2948], ["O", 0.6504, 0.8144, 0.1625], ["Y", 0.4144, 0.9616, 0.934], ["Mg", 0.6563, 0.1251, 0.9101], ["Mg", 0.4625, 0.5138, 0.1536], ["Mg", 0.8565, 0.2676, 0.3989], ["O", 0.79, 0.8456, 0.6776], ["Mg", 0.7408, 0.2969, 0.1924], ["Mg", 0.076, 0.8294, 0.8841], ["Mg", 0.8793, 0.1196, 0.0578], ["O", 0.8306, 0.6981, 0.3305], ["O", 0.3223, 0.8657, 0.1524], ["Y", 0.1405, 0.6082, 0.7071], ["Y", 0.1975, 0.9838, 0.7054], ["O", 0.0214, 0.9512, 0.7754], ["O", 0.8472, 0.7333, 0.053], ["Mg", 0.7531, 0.6295, 0.4921], ["O", 0.4763, 0.7468, 0.6936], ["O", 0.6923, 0.252, 0.3529], ["Mg", 0.275, 0.7457, 0.0181], ["Mg", 0.0248, 0.9599, 0.4278], ["O", 0.7114, 0.9898, 0.3603], ["O", 0.2311, 0.4753, 0.352], ["O", 0.3812, 0.9038, 0.3997], ["Mg", 0.2335, 0.5944, 0.47], ["Mg", 0.0779, 0.4225, 0.4098], ["O", 0.8762, 0.1209, 0.6773], ["Mg", 0.3602, 0.9998, 0.2542], ["Mg", 0.9695, 0.4409, 0.8764], ["O", 0.2146, 0.7831, 0.6481], ["O", 0.6837, 0.7332, 0.8636], ["O", 0.541, 0.5169, 0.7685], ["Y", 0.1255, 0.9383, 0.1485], ["Mg", 0.3473, 0.3574, 0.538], ["O", 0.8019, 0.9844, 0.1364], ["Mg", 0.2457, 0.8362, 0.4867], ["O", 0.6831, 0.2374, 0.0464], ["Mg", 0.6036, 0.3814, 0.412], ["Mg", 0.2435, 0.1207, 0.4431], ["O", 0.9467, 0.8327, 0.4996], ["Mg", 0.1781, 0.6003, 0.2373], ["Mg", 0.3373, 0.1937, 0.8404], ["Y", 0.7248, 0.8839, 0.9848], ["O", 0.3846, 0.363, 0.0929], ["Mg", 0.7919, 0.9977, 0.7475], ["O", 0.1673, 0.9889, 0.5172], ["Mg", 0.0054, 0.1848, 0.5662], ["Mg", 0.7674, 0.2453, 0.6467], ["O", 0.7923, 0.4529, 0.1272], ["Mg", 0.5253, 0.0623, 0.6881], ["O", 0.8972, 0.2039, 0.2033], ["Mg", 0.6344, 0.9846, 0.1967], ["O", 0.9853, 0.9105, 0.2696], ["O", 0.0566, 0.0754, 0.0241], ["O", 0.626, 0.9828, 0.8065], ["O", 0.4987, 0.096, 0.2405], ["Mg", 0.5137, 0.7354, 0.1027], ["Y", 0.4905, 0.2027, 0.0705], ["O", 0.6049, 0.1983, 0.6043], ["Mg", 0.4387, 0.5831, 0.6314], ["O", 0.9269, 0.2904, 0.9572], ["O", 0.2424, 0.8742, 0.8745], ["O", 0.8046, 0.5761, 0.6441], ["O", 0.5024, 0.4429, 0.5395], ["Mg", 0.1792, 0.3267, 0.7262], ["O", 0.1356, 0.2604, 0.4454], ["O", 0.4394, 0.7705, 0.9497], ["O", 0.8849, 0.3236, 0.5532], ["Mg", 0.7098, 0.4942, 0.7543], ["O", 0.1171, 0.1686, 0.7027], ["O", 0.2736, 0.505, 0.6124], ["Mg", 0.7416, 0.5973, 0.0232], ["Y", 0.5251, 0.333, 0.7223], ["Y", 0.9862, 0.1359, 0.8378], ["O", 0.4887, 0.6666, 0.256], ["O", 0.8191, 0.0521, 0.9084], ["Mg", 0.8471, 0.82, 0.203], ["Y", 0.9826, 0.3893, 0.1344], ["Mg", 0.8392, 0.5333, 0.2798], ["Mg", 0.181, 0.1954, 0.0382], ["O", 0.9375, 0.3923, 0.3233], ["O", 0.2024, 0.0748, 0.2758], ["O", 0.6839, 0.5285, 0.377], ["O", 0.5756, 0.0131, 0.0295]]}, "run_times": ["r²SCAN and HSE06 on the channel's crystal in our DFT code (8 atoms): 8 s on 16 vCPUs (Intel Xeon).", "melt, quench and vibrations of the glass with PET-MAD, 6 runs (126 atoms): 1,035 to 3,420 s each on 4 vCPUs (AMD EPYC, Intel Xeon).", "r²SCAN relaxation of the glass in our DFT code, 6 runs (126 atoms): 81 to 481 s each on 16 vCPUs (AMD EPYC, Intel Xeon).", "levels of the glass in our DFT code, once with HSE06 and twice with dielectric-dependent PBE0, 6 runs (126 atoms): 301 to 694 s each on 16 vCPUs (AMD EPYC, Intel Xeon).", "melt and quench of the insulator on the channel with PET-MAD, 10 runs (285 atoms): 640 to 1,549 s each on 16 vCPUs (AMD EPYC, Intel Xeon).", "r²SCAN relaxation of the stack in our DFT code, 10 runs (381 atoms): 188 to 906 s each on 16 vCPUs (Intel Xeon)."]}